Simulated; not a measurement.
{"formula": "BaSr2CaPd", "space_group": "P4/mmm", "property": "plasma frequency and Fermi velocity", "method": {"name": "r²SCAN", "program": "The DFT code and BoltzTraP2 26.3.1", "known_error": "In our tests on 28 metals, its plasma frequencies missed the measured ones by 13% in the median and were mostly too high, most of all in the magnets Fe and FeSn, at 1.7 and 2.6 times the measured."}, "notes": ["BoltzTraP2 interpolated the bands from 100 irreducible k-points. The sums over the Fermi surface are at 300 K, without spin–orbit coupling. The plasma frequency is Drude's, unscreened. All electrons are taken to have one mean free path λ, which isn't calculated. Correlations that make electrons heavier are left out.", "These are the figures of the magnetic order that is given, and can change much with that order.", "The remaining notes are on the crystal's structure and ground state.", "r²SCAN can give a metal moments that are too large, or that the real one lacks, and can choose the wrong order."], "values": {"plasma_frequency_eV": 2.78, "rms_fermi_velocity_1e5_m_per_s": 4.51, "resistivity_times_mean_free_path_1e-16_ohm_m2": 30.2, "lowest_plasma_frequency_eV": 2.68, "highest_plasma_frequency_eV": 2.98, "resistivity_times_mean_free_path_along_best_axis_1e-16_ohm_m2": 27.1, "resistivity_times_mean_free_path_along_worst_axis_1e-16_ohm_m2": 32.0, "spin_polarisation_of_current_percent": -36}, "structure": {"cell": {"a": 6.127, "c": 5.884}, "sites": [["Ba", "1a", 0, 0, 0], ["Sr", "2e", 0, 0.5, 0.5], ["Ca", "1c", 0.5, 0.5, 0], ["Pd", "1d", 0.5, 0.5, 0.5]], "relaxed_in": "r²SCAN", "starting_structure": "a calculated one from the Alexandria database"}, "ground_state": {"method": "r²SCAN", "program": "dft", "energy_above_hull_meV_per_atom": 37, "magnetic_order": "ferromagnetic"}, "notes_on_the_results": {"notes": ["The plasma frequency is 2.68 eV in the ab plane and 2.98 along c, with a root mean square of 2.78.", "The resistivity times λ is 32.0 × 10⁻¹⁶ Ω m² in the ab plane and 27.1 along c, with a harmonic mean of 30.2.", "The mean plasma frequency is 1.57 eV for the majority spin and 2.30 eV for the minority spin, which add in squares. In these sums the two spins have 0.18 and 0.47 states per eV and atom, with root-mean-square velocities of 4.85 and 4.37 × 10⁵ m/s. With one relaxation time, the current's spin polarisation is 36%, in favour of the minority spin."]}, "run_times": {"this_property": ["r²SCAN single point with band energies (5 atoms, 384 k-points, bands at 45 k-points, spin-polarised): 38 s on 4 vCPUs (AMD EPYC).", "r²SCAN single point with band energies, 2 runs (5 atoms, 384 k-points, spin-polarised): 18 s (bands at 100 k-points) and 25 s (bands at 320 k-points) on 16 vCPUs (AMD EPYC).", "BoltzTraP2, band interpolation and Boltzmann transport, 2 runs (5 atoms, 10 bands): 4 s (45 irreducible k-points) and 4 s (100 irreducible k-points) on 4 vCPUs (AMD EPYC).", "Together these used 15 vCPU-minutes."]}}